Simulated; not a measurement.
{"formula": "Cs2SnNb6Cl18", "space_group": "R-3", "property": "electric field gradients and quadrupole couplings", "method": {"name": "r²SCAN+rVV10", "program": "dft", "known_error": "In our tests on 74 crystals, 83 quadrupole couplings of various elements lay typically 10% from the measured ones, and within 25% four times in five, though small ones can be far off."}, "notes": ["The gradients are for atoms at rest. Vzz is the tensor's principal value of largest size. A coupling is the size of eQVzz/h, for the isotope's tabulated quadrupole moment Q (Stone, IAEA, INDC(NDS)-0833, 2021). A site's number counts its element's sites in the structure's order.", "Spin–orbit coupling is left out, which can move the gradients at and beside Sn. In our tests it moved some heavy elements' by next to nothing, and Bi's in Bi₂Se₃ by over half.", "The remaining notes are on the crystal's structure and ground state.", "The gap of a halide in r²SCAN+rVV10 is typically 25 to 35% too narrow, by our tests."], "values": {"sites": {"Cs": {"Vzz_1e21_V_per_m2": 2.83, "asymmetry": 0.0, "isotope": "133Cs", "quadrupole_coupling_size_MHz": 0.234, "highest_NQR_line_MHz": 0.05}, "Sn": {"Vzz_1e21_V_per_m2": -0.63, "asymmetry": 0.0}, "Nb": {"Vzz_1e21_V_per_m2": -8.32, "asymmetry": 0.01, "isotope": "93Nb", "quadrupole_coupling_size_MHz": 64.4, "highest_NQR_line_MHz": 10.7}, "Cl1": {"Vzz_1e21_V_per_m2": 11.8, "asymmetry": 0.45, "Vzz_axis": "at 15° to its shortest bond (to Nb)", "isotope": "35Cl", "quadrupole_coupling_size_MHz": 23.3, "highest_NQR_line_MHz": 12.0}, "Cl2": {"Vzz_1e21_V_per_m2": -7.59, "asymmetry": 0.76, "Vzz_axis": "at 89° to its shortest bond (to Nb)", "isotope": "35Cl", "quadrupole_coupling_size_MHz": 15.0, "highest_NQR_line_MHz": 8.19}, "Cl3": {"Vzz_1e21_V_per_m2": -8.34, "asymmetry": 0.66, "Vzz_axis": "at 88° to its shortest bond (to Nb)", "isotope": "35Cl", "quadrupole_coupling_size_MHz": 16.5, "highest_NQR_line_MHz": 8.82}}}, "structure": {"cell": {"a": 9.415, "c": 26.089}, "sites": [["Cs", "6c", 0, 0, 0.2771], ["Sn", "3a", 0, 0, 0], ["Nb", "18f", 0.0363, 0.1946, 0.5455], ["Cl", "18f", 0.0286, 0.2578, 0.9371], ["Cl", "18f", 0.0425, 0.2301, 0.3921], ["Cl", "18f", 0.0599, 0.2515, 0.1661]], "relaxed_in": "r²SCAN+rVV10", "starting_structure": "a guess, made by putting other elements into another crystal's structure, and relaxing or resizing it with learned potentials"}, "ground_state": {"method": "r²SCAN+rVV10", "program": "dft", "energy_above_hull_meV_per_atom": 0, "magnetic_order": "none"}, "notes_on_the_results": {"notes": ["By Löwdin's projections, Cl1's p orbital along the axis of Vzz holds 1.70 electrons, and the two across it 1.89 each on average; Cl2's p orbital along the axis of Vzz holds 1.85 electrons, and the two across it 1.72 each on average; Cl3's p orbital along the axis of Vzz holds 1.86 electrons, and the two across it 1.71 each on average. These counts move charge from anions to cations, so they compare only between sites with like neighbours, and to about 0.03 electron. In our tests an imbalance of under 0.2 electron followed the gradient poorly."]}, "run_times": {"this_property": ["r²SCAN+rVV10 single point with electric field gradients (27 atoms, 4×4×4 k-mesh): 28 s on 16 vCPUs (Intel Xeon).", "r²SCAN+rVV10 single point (27 atoms, 4×4×4 k-mesh): 29 s on 16 vCPUs (Intel Xeon).", "Together these used 15 vCPU-minutes."]}}